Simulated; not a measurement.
{"formula": "Y2SiO4Se", "space_group": "Pbcm", "property": "effective masses", "method": {"name": "r²SCAN without spin–orbit coupling or phonons, as the bare bands' conductivity masses, averaged over each edge's carriers at 300 K", "program": "The DFT code and BoltzTraP2 26.3.1", "known_error": "In our tests against HSE06 with spin–orbit coupling, r²SCAN's mean masses were 8% off for the electrons of 12 semiconductors and 13% off for the holes of nine, which were mostly too light."}, "notes": ["A carrier's mass is the harmonic mean over directions.", "The distance to the next band is the least at one k-point, among the states within 0.1 eV of the edge.", "Coordinates of k are in the reciprocal axes of the conventional cell.", "The remaining notes are on the crystal's structure and ground state.", "The gap in r²SCAN is typically 20 to 30% too narrow, by our tests."], "structure": {"cell": {"a": 6.01, "b": 6.942, "c": 10.796}, "sites": [["Y", "4c", 0.1082, 0.25, 0], ["Y", "4d", 0.3688, 0.5292, 0.25], ["Si", "4c", 0.6128, 0.25, 0], ["O", "8e", 0.2244, 0.5693, 0.0315], ["O", "8e", 0.4467, 0.2396, 0.6201], ["Se", "4d", 0.0751, 0.8738, 0.25]], "relaxed_in": "r²SCAN", "starting_structure": "a calculated one from the Open Quantum Materials Database"}, "values": {"electron_mass_mₑ": 1.7, "electron_masses_by_direction_mₑ": {"along a": 0.95, "along c": 2.2, "along b": 3.5}, "electron_density_of_states_mass_mₑ": 2.4, "effective_density_of_conduction_states_at_300_K_per_cm3": 9.1e+19, "conduction_bottom_at": "zone-boundary point k = (0.5, 0, 0)", "distance_to_the_next_conduction_band_eV": 0.03, "hole_mass_mₑ": 0.97, "hole_masses_by_direction_mₑ": {"along b": 0.33, "along c": 18, "along a": 26}, "hole_density_of_states_mass_mₑ": 4.3, "effective_density_of_valence_states_at_300_K_per_cm3": 2.2e+20, "valence_top_at": "Γ", "distance_to_the_next_valence_band_eV": 0.0}, "ground_state": {"method": "r²SCAN", "program": "dft", "energy_above_hull_meV_per_atom": 0, "magnetic_order": "none"}, "run_times": {"this_property": ["r²SCAN single point with band energies, 6 runs (32 atoms, 24 k-points): from 21 s (bands at 30 k-points) to 60 s (bands at 169 k-points) on 16 vCPUs (AMD EPYC), summing to 4.5 min.", "r²SCAN single point with band energies (32 atoms, 24 k-points, bands at 1 k-point): 12 s on 4 vCPUs (AMD EPYC).", "BoltzTraP2, band interpolation and Boltzmann transport (32 atoms, 6 bands, 670 irreducible k-points): 17 s on 4 vCPUs (AMD EPYC).", "Together these used 74 vCPU-minutes."]}}